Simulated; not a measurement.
{"material": "Ir(001) on Nb₂O₅(111) (B-type pentoxide structure)", "family": "metal films on oxides and halides", "design": {"metal": "Ir(001)", "substrate": "Nb2O5(111)"}, "interface": "Ir(001) on Nb₂O₅(111) (B-type pentoxide structure)", "metal_structure": "fcc", "model": "A clean film on a clean face, at 0 K. It is strained to a common cell with at least six of its atoms to a layer, and never to a smaller one or a multiple of that, even where the two lattices match, so it usually meets the face at many different sites. The work of adhesion is the work to part them, or twice the metal's surface energy if that is less. The contact angle follows from it by the Young–Dupré equation.", "method": "r²SCAN+rVV10 with PAW at 450 eV, in the DFT code. The learned potential PET-MAD searched for the face's reconstruction and the film's placing, and DFT relaxed the lowest that it found, with the ceramic's lower half held and the film's outer layers rigid. There is no dipole correction. Each material's crystal and surface energy, and an insulator's band edges, were calculated once beforehand, and aren't among this design's timed runs.", "check_against_measurements": {"summary": "The work of adhesion was compared with published wetting, mostly read at second hand (Harding 1970, Ogino 1973, Li 1992, Gladkikh 2015, and others). Nearly all is of liquid drops, whose works were divided by 0.78, the median ratio of the liquids' measured tensions to the calculated surface energies. On 46 pairs, changes were 0.73 J/m² off, against 0.84 for predicting none, but changes of substrate alone were no better than predicting none, and Fe, Co and Ni on silica came out about 1 J/m² too low. So the least change is supported only for a change of metal. A single contact angle, fitted to all pairs, does better, at 0.60. Pairs that reacted in the laboratory were left out, though some are allowed here, such as Ti on MgO. The angle was not scored, and the height and the barrier are unchecked. Three pairs that were found later, on Y₂O₃ and BaTiO₃, were missed by 0.4 to 0.6 J/m², and leave those figures nearly as they are. Only 16 of the listed crystals were compared, so the rest are unchecked, as are films of Sb, Bi and compounds.", "properties": {"work of adhesion": {"bar": "missed, with an error in a change of 0.73 J/m² where at most 0.45 was allowed, and 73% of signs right where 80% were needed", "least_change_taken_as_resolved": "0.8 J/m²"}}, "failed": {"a work of adhesion's change between two substrates": "an error in a change of 0.68 J/m², against a bar of 0.45 and 0.60 for predicting no change"}}, "warnings": ["A barrier below about 1 eV may be no barrier at all, since r²SCAN's Fermi level stops near its own conduction edge, which lies up to 0.8 eV below HSE06's.", "There is no Hubbard U, and no spin unless the metal is a magnet, so electrons that pass to the oxide's cations are poorly described."], "caution": "Some of these results are doubtful; see the notes after them.", "work_of_adhesion_J_per_m2": 1.28, "work_to_part_J_per_m2": 1.28, "work_to_part_before_sides_relax_J_per_m2": 2.07, "work_to_part_by_PET_MAD_J_per_m2": 0.91, "given_back_as_sides_relax_J_per_m2": {"film": 0.16, "ceramic": 0.63}, "contact_angle_degrees": 130, "metal_surface_energy_J_per_m2": 3.55, "ceramic_surface_energy_mean_of_both_faces_J_per_m2": 0.99, "first_layer_above_highest_ceramic_atom_angstrom": 1.82, "first_layer_to_nearest_ceramic_atom": {"Ir–O": {"least_angstrom": 1.97, "mean_angstrom": 2.53, "film_atoms": 14, "film_atoms_near_the_least": 7, "near_means_within_angstrom": 0.35}, "Ir–Nb": {"least_angstrom": 2.57, "mean_angstrom": 3.28, "film_atoms": 14, "film_atoms_near_the_least": 3, "near_means_within_angstrom": 0.35}}, "in_the_top_angstrom_of_a_cell_of_the_bare_face": "5 O and 2 Nb", "area_angstrom2": 100.8, "film_principal_strains": [0.041, -0.0594], "angle_as_laid_between_film_shortest_in_plane_bond_and_face_shortest_repeat_degrees": 37.8, "k_mesh": [4, 2, 1], "electron_barrier_with_HSE06_edges_eV": 0.94, "ceramic_HSE06_gap_on_its_mesh_eV": 4.18, "barrier_range_over_the_middle_atoms_eV": 0.49, "barrier_definition": "The bulk's HSE06 conduction edge, lined up on the electrostatic potential at the slab's middle atoms, less the slab's r²SCAN+rVV10 Fermi level. The range is the span of those atoms' line-ups. That span is between single sites of a thin, relaxed slab, and isn't the mean's error. In 173 test designs the innermost atoms alone moved the mean by at most about 0.25 eV.", "bulk_HSE06_and_r2SCAN_edges_seconds_on_16_CPUs": 34, "crystals": ["Nb₂O₅ is indexed in C2/c, with a = 12.775 Å, b = 4.868 Å, c = 5.549 Å, β = 105.1°, as DFT relaxed it. It started from the Crystallography Open Database's entry 1528678, which PET-MAD relaxed first."], "structure_relaxed_by_PET_MAD": {"cell_angstrom": [[-0.386, 7.371, 0.0], [-13.671, 0.0, 0.0], [0.0, 0.0, 28.174]], "elements": ["O", "O", "O", "O", "O", "O", "O", "O", "Nb", "Nb", "Nb", "Nb", "O", "O", "O", "O", "Nb", "Nb", "Nb", "Nb", "O", "O", "O", "O", "O", "O", "O", "O", "O", "O", "O", "O", "O", "O", "O", "O", "Nb", "Nb", "Nb", "Nb", "O", "O", "O", "O", "Nb", "Nb", "Nb", "Nb", "O", "O", "O", "O", "O", "O", "O", "O", "O", "O", "O", "O", "O", "O", "O", "O", "Nb", "Nb", "Nb", "Nb", "O", "O", "O", "O", "Nb", "Nb", "Nb", "Nb", "O", "O", "O", "O", "O", "O", "O", "O", "Ir", "Ir", "Ir", "Ir", "Ir", "Ir", "Ir", "Ir", "Ir", "Ir", "Ir", "Ir", "Ir", "Ir", "Ir", "Ir", "Ir", "Ir", "Ir", "Ir", "Ir", "Ir", "Ir", "Ir", "Ir", "Ir", "Ir", "Ir", "Ir", "Ir", "Ir", "Ir", "Ir", "Ir", "Ir", "Ir", "Ir", "Ir", "Ir", "Ir", "Ir", "Ir", "Ir", "Ir", "Ir", "Ir", "Ir", "Ir", "Ir", "Ir", "Ir", "Ir", "Ir", "Ir", "Ir", "Ir"], "positions_angstrom": [[-4.258, 1.034, 5.5], [-11.094, 1.034, 5.5], [-13.674, 7.089, 5.932], [-6.838, 7.089, 5.932], [-6.268, 2.934, 6.226], [-13.104, 2.934, 6.226], [-2.388, 2.813, 6.386], [-9.224, 2.813, 6.386], [-4.377, 2.632, 6.434], [-11.212, 2.632, 6.434], [-4.729, 6.618, 6.453], [-11.564, 6.618, 6.453], [-4.43, 4.895, 5.97], [-11.265, 4.895, 5.97], [-1.076, 5.018, 7.196], [-7.912, 5.018, 7.196], [-0.902, 3.211, 7.415], [-7.738, 3.211, 7.415], [-1.027, 6.946, 7.417], [-7.863, 6.946, 7.417], [-2.923, 7.046, 7.075], [-9.759, 7.046, 7.075], [-5.725, 6.429, 7.998], [-12.56, 6.429, 7.998], [-4.505, 2.026, 8.12], [-11.34, 2.026, 8.12], [-0.257, 1.318, 8.31], [-7.093, 1.318, 8.31], [-6.296, 3.811, 9.027], [-13.131, 3.811, 9.027], [-2.051, 3.158, 9.089], [-8.887, 3.158, 9.089], [-1.093, 6.174, 9.51], [-7.928, 6.174, 9.51], [-3.977, 5.498, 9.834], [-10.812, 5.498, 9.834], [-5.89, 5.501, 9.843], [-12.725, 5.501, 9.843], [-5.727, 1.869, 9.9], [-12.562, 1.869, 9.9], [-5.386, 0.139, 10.266], [-12.221, 0.139, 10.266], [-2.51, 0.739, 10.394], [-9.345, 0.739, 10.394], [-2.553, 6.369, 10.76], [-9.377, 6.372, 10.755], [-2.402, 2.751, 10.777], [-9.2, 2.735, 10.792], [-4.306, 2.757, 10.829], [-11.12, 2.713, 10.826], [-0.375, 2.136, 11.105], [-7.206, 2.109, 11.146], [-6.25, 5.035, 11.58], [-13.046, 5.05, 11.622], [-1.984, 4.42, 11.688], [-8.814, 4.416, 11.7], [-1.179, 6.889, 12.25], [-8.048, 6.924, 12.334], [-3.759, 6.302, 12.527], [-10.619, 6.247, 12.468], [-2.415, 1.896, 12.845], [-9.215, 1.792, 12.99], [-5.316, 1.372, 13.067], [-12.14, 1.243, 13.143], [-0.41, 1.23, 13.056], [-7.299, 1.248, 13.215], [-0.536, 4.961, 13.205], [-7.398, 4.992, 13.215], [-0.328, 3.216, 13.621], [-7.154, 3.254, 13.693], [-4.184, 3.778, 14.405], [-10.93, 3.754, 13.886], [-3.874, 1.948, 14.004], [-10.762, 1.942, 14.154], [-4.009, 5.81, 14.254], [-10.82, 5.703, 14.162], [-5.976, 5.794, 14.139], [-12.839, 5.616, 14.425], [-2.061, 5.389, 14.431], [-8.844, 5.454, 14.561], [-0.61, 0.623, 14.711], [-7.184, 0.739, 14.941], [-3.867, 7.72, 14.971], [-10.666, 7.487, 14.93], [-14.327, 7.7, 16.625], [-16.945, 8.221, 16.912], [-11.054, 6.95, 16.884], [-12.336, 9.241, 16.639], [-15.157, 10.357, 16.934], [-15.922, 5.463, 16.558], [-4.997, 5.998, 16.981], [-7.24, 7.823, 16.878], [-9.514, 9.371, 16.932], [-11.194, 11.53, 16.768], [-13.271, 5.246, 16.737], [-4.446, 10.812, 16.541], [-7.108, 11.16, 16.925], [-8.625, 5.536, 16.671], [-14.843, 4.835, 18.844], [-16.908, 6.37, 18.86], [-10.992, 5.37, 18.971], [-13.006, 6.968, 18.788], [-15.128, 8.468, 18.881], [-17.11, 10.074, 18.808], [-5.079, 4.239, 18.881], [-7.07, 5.896, 18.745], [-9.154, 7.402, 18.792], [-11.162, 9.031, 18.929], [-13.16, 10.687, 18.748], [-5.3, 7.991, 18.743], [-7.351, 9.518, 18.882], [-9.282, 11.232, 18.749], [-14.966, 6.658, 20.757], [-17.001, 8.237, 20.757], [-11.087, 7.184, 20.757], [-13.123, 8.764, 20.757], [-15.158, 10.343, 20.757], [-16.808, 4.551, 20.757], [-5.173, 6.131, 20.757], [-7.209, 7.71, 20.757], [-9.244, 9.29, 20.757], [-11.28, 10.87, 20.757], [-12.93, 5.078, 20.757], [-5.366, 9.817, 20.757], [-7.402, 11.396, 20.757], [-9.052, 5.604, 20.757], [-14.869, 4.815, 22.674], [-16.905, 6.394, 22.674], [-10.991, 5.341, 22.674], [-13.026, 6.921, 22.674], [-15.062, 8.5, 22.674], [-17.098, 10.08, 22.674], [-5.077, 4.288, 22.674], [-7.112, 5.868, 22.674], [-9.148, 7.447, 22.674], [-11.184, 9.027, 22.674], [-13.219, 10.606, 22.674], [-5.27, 7.974, 22.674], [-7.305, 9.553, 22.674], [-9.341, 11.133, 22.674]]}, "structure_relaxed_by_DFT": {"cell_angstrom": [[-0.386, 7.371, 0.0], [-13.671, 0.0, 0.0], [0.0, 0.0, 28.174]], "elements": ["O", "O", "O", "O", "O", "O", "O", "O", "Nb", "Nb", "Nb", "Nb", "O", "O", "O", "O", "Nb", "Nb", "Nb", "Nb", "O", "O", "O", "O", "O", "O", "O", "O", "O", "O", "O", "O", "O", "O", "O", "O", "Nb", "Nb", "Nb", "Nb", "O", "O", "O", "O", "Nb", "Nb", "Nb", "Nb", "O", "O", "O", "O", "O", "O", "O", "O", "O", "O", "O", "O", "O", "O", "O", "O", "Nb", "Nb", "Nb", "Nb", "O", "O", "O", "O", "Nb", "Nb", "Nb", "Nb", "O", "O", "O", "O", "O", "O", "O", "O", "Ir", "Ir", "Ir", "Ir", "Ir", "Ir", "Ir", "Ir", "Ir", "Ir", "Ir", "Ir", "Ir", "Ir", "Ir", "Ir", "Ir", "Ir", "Ir", "Ir", "Ir", "Ir", "Ir", "Ir", "Ir", "Ir", "Ir", "Ir", "Ir", "Ir", "Ir", "Ir", "Ir", "Ir", "Ir", "Ir", "Ir", "Ir", "Ir", "Ir", "Ir", "Ir", "Ir", "Ir", "Ir", "Ir", "Ir", "Ir", "Ir", "Ir", "Ir", "Ir", "Ir", "Ir", "Ir", "Ir"], "positions_angstrom": [[-4.258, 1.034, 5.5], [-11.094, 1.034, 5.5], [-13.674, 7.089, 5.932], [-6.838, 7.089, 5.932], [-6.268, 2.934, 6.226], [-13.104, 2.934, 6.226], [-2.388, 2.813, 6.386], [-9.224, 2.813, 6.386], [-4.377, 2.632, 6.434], [-11.212, 2.632, 6.434], [-4.729, 6.618, 6.453], [-11.564, 6.618, 6.453], [-4.43, 4.895, 5.97], [-11.265, 4.895, 5.97], [-1.076, 5.018, 7.196], [-7.912, 5.018, 7.196], [-0.902, 3.211, 7.415], [-7.738, 3.211, 7.415], [-1.027, 6.946, 7.417], [-7.863, 6.946, 7.417], [-2.923, 7.046, 7.075], [-9.759, 7.046, 7.075], [-5.725, 6.429, 7.998], [-12.56, 6.429, 7.998], [-4.505, 2.026, 8.12], [-11.34, 2.026, 8.12], [-0.257, 1.318, 8.31], [-7.093, 1.318, 8.31], [-6.296, 3.811, 9.027], [-13.131, 3.811, 9.027], [-2.051, 3.158, 9.089], [-8.887, 3.158, 9.089], [-1.093, 6.174, 9.51], [-7.928, 6.174, 9.51], [-3.977, 5.498, 9.834], [-10.812, 5.498, 9.834], [-5.89, 5.501, 9.843], [-12.725, 5.501, 9.843], [-5.727, 1.869, 9.9], [-12.562, 1.869, 9.9], [-5.386, 0.139, 10.266], [-12.221, 0.139, 10.266], [-2.51, 0.739, 10.394], [-9.345, 0.739, 10.394], [-2.565, 6.376, 10.79], [-9.384, 6.378, 10.778], [-2.405, 2.752, 10.787], [-9.213, 2.74, 10.814], [-4.312, 2.762, 10.825], [-11.132, 2.731, 10.812], [-0.378, 2.14, 11.075], [-7.206, 2.117, 11.116], [-6.24, 5.031, 11.563], [-13.046, 5.041, 11.598], [-1.981, 4.411, 11.667], [-8.795, 4.414, 11.667], [-1.16, 6.871, 12.218], [-8.041, 6.916, 12.303], [-3.744, 6.323, 12.498], [-10.591, 6.232, 12.449], [-2.41, 1.899, 12.804], [-9.22, 1.826, 12.925], [-5.34, 1.352, 13.012], [-12.147, 1.206, 13.066], [-0.395, 1.222, 13.039], [-7.342, 1.266, 13.19], [-0.545, 4.956, 13.206], [-7.406, 5.006, 13.22], [-0.316, 3.201, 13.603], [-7.132, 3.263, 13.672], [-4.204, 3.766, 14.328], [-10.914, 3.762, 13.777], [-3.899, 1.923, 13.944], [-10.827, 1.954, 14.163], [-4.026, 5.774, 14.243], [-10.827, 5.694, 14.168], [-5.971, 5.826, 14.082], [-12.84, 5.651, 14.344], [-2.065, 5.37, 14.376], [-8.829, 5.459, 14.513], [-0.632, 0.564, 14.655], [-7.207, 0.747, 14.902], [-3.829, 7.714, 14.902], [-10.544, 7.505, 14.839], [-14.328, 7.666, 16.569], [-16.923, 8.274, 16.84], [-11.068, 6.975, 16.789], [-12.313, 9.228, 16.483], [-15.088, 10.339, 16.886], [-15.91, 5.431, 16.504], [-4.986, 6.005, 16.922], [-7.159, 7.812, 16.814], [-9.459, 9.4, 16.875], [-11.171, 11.538, 16.695], [-13.248, 5.224, 16.685], [-4.492, 10.795, 16.465], [-7.149, 11.24, 16.881], [-8.636, 5.64, 16.65], [-14.834, 4.82, 18.786], [-16.875, 6.392, 18.792], [-10.961, 5.372, 18.892], [-12.98, 6.968, 18.711], [-15.123, 8.462, 18.803], [-17.085, 10.085, 18.733], [-5.058, 4.245, 18.805], [-7.042, 5.906, 18.682], [-9.151, 7.415, 18.697], [-11.163, 9.024, 18.832], [-13.08, 10.741, 18.626], [-5.265, 7.993, 18.672], [-7.311, 9.524, 18.789], [-9.238, 11.258, 18.643], [-14.942, 6.666, 20.675], [-16.978, 8.246, 20.675], [-11.064, 7.192, 20.675], [-13.1, 8.772, 20.675], [-15.136, 10.352, 20.675], [-16.785, 4.56, 20.675], [-5.15, 6.139, 20.675], [-7.186, 7.719, 20.675], [-9.222, 9.299, 20.675], [-11.257, 10.878, 20.675], [-12.907, 5.086, 20.675], [-5.343, 9.825, 20.675], [-7.379, 11.405, 20.675], [-9.028, 5.613, 20.675], [-14.846, 4.823, 22.592], [-16.882, 6.403, 22.592], [-10.968, 5.35, 22.592], [-13.003, 6.929, 22.592], [-15.039, 8.509, 22.592], [-17.075, 10.088, 22.592], [-5.054, 4.297, 22.592], [-7.089, 5.876, 22.592], [-9.125, 7.456, 22.592], [-11.161, 9.035, 22.592], [-13.196, 10.615, 22.592], [-5.247, 7.982, 22.592], [-7.282, 9.562, 22.592], [-9.318, 11.142, 22.592]]}, "notes_on_the_results": {"warnings": ["The first layer's atoms have moved sideways against one another by 0.6 Å in rms, so that layer has turned or rearranged under the rest of the film, and the results are for that structure. In PET-MAD this placing takes 0.91 J/m² to part, against a median of 0.74 for all 16."]}, "run_times": ["search of a film's placings with PET-MAD (140 atoms): 249 s on 16 vCPUs (AMD EPYC).", "r²SCAN+rVV10 relaxation of a slab, 5 runs (56 to 140 atoms): 70 to 535 s each on 16 vCPUs (AMD EPYC).", "r²SCAN+rVV10 levels of a slab (140 atoms): 112 s on 16 vCPUs (Intel Xeon)."]}